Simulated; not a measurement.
{"formula": "Sr3SnO", "space_group": "Pm-3m", "property": "point defect", "of": {"defect": "N on Sn's site"}, "method": {"name": "r²SCAN+rVV10 supercell at one k-point, searched from several starting structures in PBEsol, relaxed in VASP, given its energies by single points in our DFT code, corrected for its size, and set against HSE06's band edges", "program": "VASP 6.6.1 for the supercells' structures, with our DFT code for their energies, our DFT code for the band edges and the permittivity, and pydefect 0.10.1 for the correction", "known_error": "Twenty donors' levels were 0.15 eV from measured ones on average, but the seven deeper than 0.1 eV were 0.4 off and the worst 1.4; formation energies were 0.5 eV off for Schottky and Frenkel pairs, nearly all in halides, and a like calculation of neutral oxygen vacancies was 0.8 eV off; those tests had no host whose gap r²SCAN closes. All those tests but the oxygen vacancies' had VASP's energies for the supercells, and not our DFT code's. The cells weren't relaxed again in our DFT code, which would usually change the energies only slightly."}, "notes": ["N₂ and O₂ are taken as no richer than at 1000 K and 1 bar, and all else is at 0 K.", "Only the nearest neighbours are listed, so longer bonds may be left out.", "The values leave out spin–orbit coupling."], "caution": "Some of these results are doubtful; see the notes after them.", "values": {"host_band_gap_eV": 0.16, "stable_charges": [1, 0], "further_charges_may_be_stable": true, "transition_levels": [{"charges": "+1/0", "above_valence_band_eV": 0.13, "below_conduction_band_eV": 0.03}], "formation_energy_with_fermi_level_at_valence_band_top_eV": {"+1": 3.0, "0": 3.13, "-1": 3.84}, "formation_energy_with_fermi_level_in_mid_gap_eV": 3.08, "growth_for_these_energies": {"favours_the_defect": "most", "chemical_potentials_from_elements_at_0_K_eV": {"N": -1.19, "Sn": -1.66}, "in_equilibrium_with": ["solid SrO from the Materials Project", "solid Sr₂N from the Materials Project"]}, "unpaired_electrons": {"+1": 0, "0": 1}}, "structure": {"cell": {"a": 5.121}, "sites": [["Sr", "3c", 0, 0.5, 0.5], ["Sn", "1a", 0, 0, 0], ["O", "1b", 0.5, 0.5, 0.5]], "relaxed_in": "r²SCAN+rVV10", "starting_structure": "a calculated one from the Materials Project"}, "ground_state": {"method": "r²SCAN+rVV10", "program": "our DFT code", "energy_above_hull_meV_per_atom": 0, "magnetic_order": "none"}, "notes_on_the_results": {"notes": ["Charges from +1 to −1 were calculated, in a supercell of 50 atoms whose images lie 11.5 Å apart. There, at one mean-value k-point, away from Γ, VASP relaxed nine defect structures with PBEsol, and then, with r²SCAN+rVV10, the best at each charge that the defect held. A relaxation stops, often at its first step in the second functional, once it is predicted to gain under 4 meV more in the first or 8 meV in the second, and that gain is counted. One that runs out of steps may have up to 50 meV left. The size correction (after Kumagai and Oba) uses a static permittivity of 47, from our DFT code's perturbation theory with r²SCAN. That functional gives this crystal next to no gap, so the permittivity is a rough one, from a coarse k-mesh that avoids the points of high symmetry.", "Aligned by the mean electrostatic potential, HSE06's valence-band top lies 0.12 eV below r²SCAN+rVV10's, and its conduction-band bottom 0.04 eV above r²SCAN+rVV10's, whose gap is 0.00 eV with the supercell's settings. Since its bands meet or nearly do, r²SCAN+rVV10's edges needn't be the same states as HSE06's, so whatever rests on them is rough. Unless it is said below, a deep level stays put while those edges move, so its depth changes by that edge's shift.", "The formation energies and levels are from single points in our DFT code with r²SCAN+rVV10, at the same k-point, on the structures that VASP relaxed: the perfect cell's and the defect's at charges of +1, 0 and −1. The elements' energies are our DFT code's too, as the chemical potentials are. The structures, the spins and the orbitals that decide which states count are VASP's. So are r²SCAN's own gap and band edges above.", "At a charge of +1, it has 4 Sr at 2.58 to 2.60 Å, where Sn had 12 Sr at 3.62 Å (of which 8 Sr are now 3.91 to 4.91 Å away), and lies 1.4 Å off the site. At a charge of 0, with one unpaired electron and 48% of the atoms' spin on one N, it has 4 Sr at 2.51 to 2.54 Å, where Sn had 12 Sr at 3.62 Å (of which 8 Sr are now 3.94 to 5.07 Å away), and lies 1.7 Å off the site.", "At a charge of −1 it or the atoms near it can rearrange, but the best such structure that was found misses being stable by 0.55 eV where it comes nearest: it has 4 Sr at 2.47 to 2.51 Å, where Sn had 12 Sr at 3.62 Å (of which 8 Sr are now 3.91 to 5.17 Å away), and lies 1.8 Å off the site.", "At a charge of −1 the extra electrons spread widely from each of the search's usual starting structures that settled in PBEsol, whose conduction band lies too low. So three distorted starting structures were relaxed again at a k-point where that band lies 0.44 eV higher. The lowest structure that kept those electrons localised gave no such state back at the usual k-point, with its atoms held. A DX centre isn't ruled out.", "The remaining notes are on the crystal's structure and ground state.", "The ground state's bands, in r²SCAN+rVV10, touch or overlap only slightly, and that functional can close a real gap."]}, "run_times": {"this_property": ["Our DFT code, r²SCAN single point, 2 runs (5 atoms): 6 s (5×5×5 k-mesh) and 9 s (686 k-points) on 4 vCPUs (AMD EPYC).", "Our DFT code, r²SCAN single point with band energies, 4 runs (5 atoms): from 5 s (128 k-points, bands at 4 k-points) to 22 s (500 k-points, bands at 204 k-points) on 4 vCPUs (AMD EPYC), summing to 47 s.", "Our DFT code, HSE06 single point (5 atoms, 108 k-points): 8 s on 16 vCPUs (AMD EPYC).", "Our DFT code, HSE06 single point with band energies, 3 runs (5 atoms, 108 k-points, bands at 2 k-points): 16 to 23 s each on 16 vCPUs (AMD EPYC), summing to 59 s.", "Our DFT code, r²SCAN DFPT permittivity and Born charges with their ground state (5 atoms, 54 k-points): 31 s on 4 vCPUs (AMD EPYC).", "Our DFT code, r²SCAN DFPT Γ-point phonons with their ground state (5 atoms, 54 k-points): 1.8 min on 4 vCPUs (AMD EPYC).", "pydefect, finite-size charge corrections, 9 runs: 2 s each on 4 vCPUs, summing to 18 s.", "Our DFT code, r²SCAN+rVV10 single point, 4 runs (50 atoms, 1 k-point): from 11 s to 53 s (spin-polarised) on 4 vCPUs (Intel Xeon), summing to 2.0 min.", "Our DFT code, r²SCAN+rVV10 single point with band energies (5 atoms, 128 k-points, bands at 4 k-points): 6 s on 4 vCPUs (Intel Xeon).", "Its runs, timed or not, include those on the perfect crystal, and any on an element, but not those behind its hull of competing phases."]}}